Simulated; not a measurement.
{"formula": "Tl2CoF6", "space_group": "C2/m", "property": "Bader charges", "method": {"name": "r²SCAN+U (U = 2.3 eV on Co), with Bader's analysis of the density", "program": "our DFT code", "known_error": "In our tests on over 100 crystals, our DFT code's and VASP's mean charges of an element differed by 0.01 e in the median, and by about 0.3 e at most, in perchlorates, where our DFT code's match a calculation with all the electrons."}, "notes": ["A Bader charge is not an oxidation state: in a salt it's usually smaller, and in an alloy it also counts how the atoms share the space.", "Our own script averages the atoms' charges, and gives any maximum of the density on a bond between two like atoms of a non-metal or metalloid to those atoms.", "Electrons between the atoms, as in an electride, count as an atom's unless the density has a maximum there.", "The values leave out spin–orbit coupling.", "The remaining notes are on the crystal's structure and ground state.", "r²SCAN+U can choose the wrong magnetic order, or give one to a crystal that really has none.", "With a U, an order of the d orbitals can distort a crystal far more than it really does."], "caution": "The crystal's structure or ground state is in some doubt; see the notes after the results.", "values": {"mean_charges_e": {"Tl": 1.17, "Co": 1.95, "F": -0.72}, "mean_basin_volumes_Å3": {"Tl": 21.4, "Co": 7.2, "F": 12.6}}, "structure": {"cell": {"a": 9.793, "b": 5.528, "c": 4.756, "beta": 103.09}, "sites": [["Tl", "4i", 0.3488, 0, 0.32], ["Co", "2a", 0, 0, 0], ["F", "4i", 0.1039, 0, 0.7254], ["F", "8j", 0.1348, 0.2446, 0.1965]], "relaxed_in": "r²SCAN+U (U = 2.3 eV on Co)", "starting_structure": "a calculated one from the Open Quantum Materials Database"}, "ground_state": {"method": "r²SCAN+U", "program": "our DFT code", "energy_above_hull_meV_per_atom": 160, "magnetic_order": "antiferromagnetic"}, "notes_on_the_results": {"notes": ["The remaining notes are on the crystal's structure and ground state.", "The crystal's relaxation began in space group P-3m1 with 9 atoms in the primitive cell, and didn't keep that symmetry.", "The crystal comes out as a metal with its U, which suits insulators: a U favours moments, and an order of charges or orbitals that would open a gap can be missed."]}, "run_times": {"this_property": ["Our DFT code, r²SCAN+U single point with Bader charges (18 atoms, 360 k-points, spin-polarised): 2.9 min on 16 vCPUs (Intel Xeon)."]}}